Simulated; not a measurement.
{"formula": "Cu2InGaS4", "space_group": "I-4", "property": "quasiparticle band gap", "method": {"name": "G₀W₀ from r²SCAN with the DFT code's correction for the incomplete basis, without phonons or spin–orbit coupling, but for the values that name the coupling", "program": "The DFT code, with the basis correction from", "known_error": "In our tests on 40 compounds of Cu, G₀W₀ from r²SCAN with the basis correction and the self-energy's diagonal alone missed 26 measured band gaps by 0.3 eV on average (by 14% in the median) and by 0.8 at worst, and was too wide in 6 and too narrow in 20. It lay from 0.19 eV below to 0.78 eV above the 14 measured optical gaps, which excitons can lower, and differed from them by 7% in the median. Spin–orbit coupling was included in those tests."}, "notes": ["For the gap with spin–orbit coupling, each band edge is moved as the coupling moves it in r²SCAN."], "values": {"band_gap_eV": 1.61, "gap_type": "direct", "valence_top_at": "Γ", "conduction_bottom_at": "Γ", "least_direct_gap_eV": 1.61, "numerical_error_eV": 0.25, "quasiparticle_weight_at_valence_top": 0.7, "quasiparticle_weight_at_conduction_bottom": 0.78, "gap_between_the_same_states_in_r²SCAN_eV": 0.79, "gap_between_the_same_states_with_bare_exchange_eV": 10.0, "band_gap_with_spin_orbit_eV": 1.6, "least_direct_gap_with_spin_orbit_eV": 1.6}, "structure": {"cell": {"a": 5.416, "c": 10.839}, "sites": [["Cu", "2a", 0, 0, 0], ["Cu", "2c", 0, 0.5, 0.25], ["In", "2b", 0, 0, 0.5], ["Ga", "2d", 0, 0.5, 0.75], ["S", "8g", 0.2342, 0.2363, 0.8685]], "relaxed_in": "r²SCAN", "starting_structure": "a calculated one from the Open Quantum Materials Database"}, "ground_state": {"method": "r²SCAN", "program": "dft", "energy_above_hull_meV_per_atom": 4, "band_gap_eV": 0.79, "magnetic_order": "none"}, "notes_on_the_results": {"notes": ["On 75 k-points, with the screening and the empty bands cut off at 100 eV, G₀W₀'s gap is an unconverged 1.11 eV between the final edge states. Extrapolating the mesh, from 32 and 75 points, changes that by +0.06 eV. The DFT code's own correction for the incomplete basis, taken from two further runs on that finer mesh, one without it and one with it and with the program's own choice of bands and screening cutoff, changes it by +0.45 eV. The numerical error is about ±0.25 eV, mostly from the basis. The basis's share of that error isn't measured for this crystal, but is taken as 40% of the correction, and at least 0.25 eV.", "The compact d levels of Cu converge very slowly with the basis in GW, so where they form a band edge, the gap rests on the DFT code's correction for that basis, and may be off by a few tenths of an eV.", "Spin–orbit coupling changes r²SCAN's gap by under 0.02 eV.", "As is usual, this G₀W₀ takes only the self-energy's diagonal, and linearises the quasiparticle equation. The weights Z are from the runs without the basis correction.", "The DFT code gives the quasiparticle levels and their correction for the basis, and our own scripts extrapolate them in k-points and interpolate them onto a denser mesh of k-points."]}, "run_times": {"this_property": ["G₀W₀@r²SCAN quasiparticle energies with their ground state (8 atoms, 32 k-points, 405 bands, 100 eV screening cutoff): 28 s on 4 vCPUs (AMD EPYC).", "G₀W₀@r²SCAN quasiparticle energies with their ground state (8 atoms, 75 k-points, 405 bands, 100 eV screening cutoff): 24 s on 16 vCPUs (AMD EPYC).", "r²SCAN single point with band energies (8 atoms, 128 k-points, bands at 12 k-points): 14 s on 4 vCPUs (AMD EPYC).", "G₀W₀@r²SCAN quasiparticle energies without the basis correction, with their ground state (8 atoms, 75 k-points, 405 bands, 100 eV screening cutoff): 68 s on 4 vCPUs (Intel Xeon).", "G₀W₀@r²SCAN quasiparticle energies with the basis correction, with their ground state (8 atoms, 75 k-points, 258 bands, 100 eV screening cutoff): 68 s on 4 vCPUs (Intel Xeon).", "r²SCAN+SOC single point with band energies (8 atoms, 5×5×5 k-mesh, with a search for the band edges over many further k-points): 10 s on 16 vCPUs (AMD EPYC).", "Together these used 21 vCPU-minutes."]}}